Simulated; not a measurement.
{"formula": "Li4UO5", "space_group": "I4/m", "property": "point defect", "of": {"defect": "Ta on U's site"}, "method": {"name": "HSE06 supercell at one k-point, with the atoms held where r²SCAN left them after a search in PBEsol, and corrected for its size", "program": "VASP 6.6.1, with our DFT code for the band gap and the permittivities, and pydefect 0.10.1 for the correction", "known_error": "Only two deep acceptors' levels were checked, which were 0.06 and 0.13 eV deeper than measured; it binds localised holes less deeply than our study in r²SCAN, by up to 2 eV in the widest gaps."}, "notes": ["Charges from +1 to −1 were calculated, in a supercell of 80 atoms whose images lie 9.5 Å apart. There, at one mean-value k-point, away from Γ, VASP relaxed nine defect structures with PBEsol, and then, with r²SCAN, the best at each charge that the defect held. A relaxation stops, often at its first step in the second functional, once it is predicted to gain under 4 meV more in the first or 8 meV in the second, and that gain is counted. One that runs out of steps may have up to 50 meV left. The size correction (after Kumagai and Oba) uses a static permittivity of 13 to 22 by axis.", "Where Ta has a partly filled d or f shell, its levels are less sure, since its structures and spins come from semilocal functionals, and a hybrid too can misplace such a shell. Much of the conduction-band bottom lies on U, whose 5f levels r²SCAN misplaces, so the defect's levels are less sure than usual.", "This Ta has no valence electron left to give once the defect's charge is −1, so at +1 the further holes are on the host's atoms. Only the nearest neighbours are listed, so longer bonds may be left out.", "The remaining notes are on the crystal's structure and ground state.", "Where empty 5f levels set the gap, that in r²SCAN can be far narrower than a hybrid functional's, and we haven't tested it against measurement.", "With spin–orbit coupling a gap in r²SCAN is usually too narrow, so it needn't be nearer the real one than the gap without."], "caution": "Some of these results are doubtful; see the notes after them.", "values": {"host_band_gap_eV": 4.03, "stable_charges": [1, -1], "transition_levels": [{"charges": "+1/-1", "above_valence_band_eV": 0.96, "below_conduction_band_eV": 3.08}]}, "structure": {"cell": {"a": 6.689, "c": 4.44}, "sites": [["Li", "8h", 0.1854, 0.4191, 0], ["U", "2a", 0, 0, 0], ["O", "2b", 0, 0, 0.5], ["O", "8h", 0.0868, 0.7112, 0]], "relaxed_in": "r²SCAN", "starting_structure": "a calculated one from the Materials Project"}, "ground_state": {"method": "r²SCAN", "program": "our DFT code", "energy_above_hull_meV_per_atom": 0, "magnetic_order": "none"}, "notes_on_the_results": {"notes": ["VASP then ran HSE06 on three of the defect's structures and on the perfect cell, with the atoms held. Those are the states that were stable in r²SCAN or might become so, with any other spin that lay lowest in PBEsol but that neither of the two could hold, and the hybrid hasn't tested any other charge. The valence-band top is the perfect cell's highest level, moved by r²SCAN's step from its k-point to the true top, and the gap of 4.0 eV is HSE06's by our DFT code. These values leave out spin–orbit coupling, which narrows the ground state's gap by 0.42 eV.", "As the Fermi level rises through the gap, the defect's charge goes from +1 to −1. (+1/−1) lies 0.96 eV above the valence-band top and 3.08 eV below the conduction-band bottom. It takes more than one electron at once (negative U), and there the charge 0 lies 0.19 eV higher.", "Counting from the valence-band top, the study from r²SCAN's energies, in the same gap, has (+1/0) unsettled at 0.48 eV; (0/−1) at 1.17 eV. That study's energy at a charge of 0 isn't plain r²SCAN's, whose self-interaction tends to spread a carrier. The trapped hole's energy is taken from its orbital, as calculated in the same structure without that carrier.", "At a charge of −1, it has 6 O at 1.98 to 2.08 Å, where U had 6 O at 2.02 to 2.22 Å. At a charge of +1, it has 6 O at 1.86 to 2.09 Å, where U had 6 O at 2.02 to 2.22 Å, and lies 0.3 Å off the site, and two O have formed a bond of 1.55 Å.", "At a charge of 0, HSE06 leaves a force of 0.8 eV/Å, net of any in the perfect cell, on an atom of a localised state that misses being stable by 0.19 eV, so that state might gain up to some tenths of an eV by relaxing. With self-interaction taken out, the study in r²SCAN traps a hole 1.17 eV from the valence-band top, at a charge of 0. Methods can differ by half an eV or more on such a carrier, even on one structure.", "HSE06 often makes so wide a gap too narrow, by a few tenths of an eV or, in the widest, by over 2 eV, so levels may lie further from one edge or both than is given, and one just inside the true gap may be missed.", "The remaining notes are on the crystal's structure and ground state.", "Learned potentials relaxed some other structures of this formula and put them higher, and DFT didn't calculate them, so one may still be lower."]}, "run_times": {"this_property": ["Our DFT code, r²SCAN single point (10 atoms, 96 k-points): 4 s on 4 vCPUs (AMD EPYC).", "Our DFT code, HSE06 single point with band energies (10 atoms, 5×5×5 k-mesh, bands at 5 k-points): 42 s on 16 vCPUs (AMD EPYC).", "Our DFT code, r²SCAN single point with band energies (10 atoms, 7×7×7 k-mesh, bands at 4 k-points): 9 s on 4 vCPUs (AMD EPYC).", "Our DFT code, r²SCAN DFPT Γ-point phonons, permittivity and Born charges with their ground state (10 atoms, 160 k-points, 640-point k-mesh for the field's response in a reduced basis, 1,024-point k-mesh for the sum of the electric susceptibility): 1.9 min on 16 vCPUs (AMD EPYC).", "pydefect, finite-size charge corrections, 17 runs: 2 to 4 s each on 4 vCPUs, summing to 44 s.", "Its runs, timed or not, include those on the perfect crystal, and the semilocal search for the defect's structures."]}}